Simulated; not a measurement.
{"material": "amorphous SiO₂/largely crystalline HfO₂ with an oxide layer of 75% Al and 25% Ag", "family": "dipole layers between amorphous silica and largely crystalline hafnia", "design": {"dopant": "Al", "codopant": "Ag", "share": 25}, "added_cations_1e14_per_cm2": {"Ag": 1.81, "Al": 5.44}, "method": "Learned potentials made this structure. NEP89 quenched the two films, and PET-MAD relaxed them, and then, with every mass set to 25 u, melted the middle of the stack at 5000 K, held it at 3200 K for 4.5 ps, cooled it to 1400 K in 9 ps and then to 100 K, and relaxed it. r²SCAN at 500 eV (PAW, Γ point, dipole correction) then relaxed it for up to 12 steps, towards 0.12 eV/Å. Atoms tagged 0 stayed where the potentials put them, and those tagged 2 moved as one body. The undoped stacks' and crystalline oxides' values were calculated beforehand in the DFT code, with the same PAW files. A threshold shift is the vacuum step of a blank, which is the same stack with a layer of HfO₂, less this stack's.", "check_against_measurements": "This method missed its check: for six elements, differences between mean shifts were 0.32 V off, where 0.25 was allowed and predicting no change gives 0.44. That supports a large change's direction, and not its size. The other quantities are unchecked. No measured shift was compared for Ag. Measured with Al alone, in other stacks: +40 mV for each 10¹⁴/cm² (Suarez-Segovia et al., IEEE Electron Device Letters), and +0.12 V for 0.56 nm of its oxide (Zheng et al., IEEE Transactions on Electron Devices, 2022).", "limits": "There is no silicon channel, gate metal or fixed charge, and the layer was put at the interface by hand. The potentials have no explicit long-range electrostatics. PET-MAD's energies favour large dipoles more than r²SCAN's do, so it probably exaggerates differences between layers. The slab's free faces can set its gap. The melt's height is fixed by an assumed volume for each oxide, which the added thickness mostly repeats.", "note": "This is one small glass. Its step scatters from glass to glass by 0.6 to 1.2 V, depending on the layer, so only the mean of many is a prediction. A state's shares are as the DFT code divides it among the atoms, and another division would give other shares.", "zero_of_the_shifts": "The blank only adds HfO₂ to HfO₂, which should shift nothing, yet its vacuum step lies 0.26 ± 0.05 V from that of the stack with no layer, for an unknown cause. So the zero of these shifts is unsure by about that much, and those from the blank were mostly more negative than the measured ones.", "threshold_shift_of_all_cells_V": {"mean": -0.353, "standard_error": 0.078, "cells": 125, "mean_from_the_stack_with_no_layer": -0.095}, "r2SCAN": {"vacuum_step_hafnia_less_silica_eV": -0.804, "slab_gap_eV": 3.219, "highest_filled_state_shares": {"O": 0.41, "Si": 0.0, "Hf": 0.01, "Al": 0.01, "Ag": 0.56}, "lowest_empty_state_shares": {"O": 0.46, "Si": 0.03, "Hf": 0.07, "Al": 0.06, "Ag": 0.38}, "threshold_shift_V": -0.987, "largest_force_left_eV_per_angstrom": 0.111, "dopants": {"Ag": {"effective_coordination_number": 3.5, "oxygen_bond_angstrom": 2.35, "share_of_its_oxygens_on_Si": 0.38, "share_of_its_oxygens_on_Hf": 0.62}, "Al": {"effective_coordination_number": 3.95, "oxygen_bond_angstrom": 1.775, "share_of_its_oxygens_on_Si": 0.5, "share_of_its_oxygens_on_Hf": 0.5}}, "Si_O_Si_bridges": 42, "oxygens_on_one_Si": 12, "O_O_bonds": 0}, "structure_from_the_learned_potentials": {"cell_angstrom": [10.5, 10.5, 28.0], "elements": "O O Si O Si O Si O O O O Si O Si O O Si O O O O O O Si O O O O Si O O O Si Si Si O O Si O O Si O Si O O Si Si O O Si O Si Si O Si Si O O O O O O O O O O O Si O O Si Si Hf O O Hf O Hf Hf O O O O O O Hf O Hf O O O O O Hf Hf O Hf Hf O O Hf Hf O O Hf Hf Hf O O Hf O Hf O O O O O O Hf Hf O O O Hf O Hf O O O O O O O O O O O O Hf O O O Hf Hf O Al O O O Ag Ag Al Al Al O O Al O O O Al O", "tags": "111000110001001010101111110011110111101001001100010100001011100110110101222222112212222211212222122111211211212111222212121211211121111121121121111111111111111111", "positions_angstrom": [[7.068, 3.249, 10.382], [3.084, 5.738, 9.828], [0.39, 6.358, 10.67], [10.055, 2.446, 8.819], [4.059, 4.326, 5.869], [10.076, 6.903, 7.661], [3.092, 5.947, 11.447], [7.748, 1.565, 12.211], [9.13, 8.247, 5.782], [6.52, 6.773, 7.624], [8.006, 0.011, 5.714], [4.619, 8.686, 10.393], [5.602, 4.932, 5.803], [1.937, 6.441, 5.561], [1.004, 7.48, 9.637], [5.473, 0.71, 6.452], [3.237, 1.498, 15.7], [7.048, 4.171, 7.856], [3.746, 2.759, 14.839], [9.766, 10.467, 7.567], [8.917, 0.469, 10.046], [5.521, 7.664, 9.614], [4.115, 9.742, 9.271], [3.923, 0.89, 9.166], [5.363, 1.7, 9.053], [9.608, 6.941, 11.535], [3.003, 5.303, 5.023], [2.064, 6.485, 7.187], [8.762, 0.412, 11.656], [6.119, 3.491, 13.076], [1.996, 3.47, 9.292], [3.752, 4.837, 12.384], [3.913, 1.186, 6.296], [8.22, 7.887, 11.327], [6.144, 3.233, 9.07], [5.267, 9.428, 11.659], [1.512, 6.119, 11.821], [9.46, 9.825, 6.077], [4.79, 4.036, 9.456], [7.665, 1.368, 7.909], [1.809, 9.397, 5.819], [8.042, 7.931, 9.706], [6.841, 5.403, 6.801], [6.835, 9.361, 7.828], [8.333, 9.372, 11.941], [0.429, 3.426, 9.824], [6.793, 7.977, 8.683], [0.389, 10.054, 5.294], [3.007, 0.001, 5.586], [3.045, 1.01, 12.098], [3.948, 2.685, 5.577], [3.304, 4.4, 8.941], [1.074, 7.456, 8.022], [0.328, 6.162, 5.256], [9.141, 1.09, 8.584], [9.542, 6.713, 6.134], [1.92, 1.931, 12.789], [3.537, 4.511, 7.35], [2.945, 1.085, 10.456], [4.414, 1.729, 12.457], [10.487, 5.013, 9.85], [3.166, 1.264, 7.741], [1.465, 8.93, 7.382], [8.433, 4.243, 12.354], [3.692, 7.58, 11.439], [2.218, 7.992, 5.057], [10.164, 0.65, 12.421], [7.299, 3.155, 12.011], [8.254, 5.712, 6.021], [0.166, 2.951, 11.343], [6.946, 0.243, 6.958], [0.321, 2.113, 12.749], [9.936, 8.971, 22.539], [2.933, 2.474, 20.97], [8.182, 4.878, 22.966], [8.185, 1.064, 21.451], [9.931, 2.476, 20.968], [4.684, 1.064, 21.454], [4.777, 5.362, 17.815], [8.328, 1.367, 19.218], [2.933, 7.722, 20.954], [1.185, 10.116, 22.971], [6.575, 9.458, 17.183], [8.188, 10.12, 22.972], [9.935, 5.194, 21.151], [6.435, 8.973, 22.543], [6.433, 10.448, 21.162], [1.186, 6.309, 21.434], [1.099, 3.904, 18.809], [9.793, 6.681, 17.184], [4.681, 10.119, 22.977], [4.653, 9.201, 18.722], [9.94, 7.722, 20.951], [2.935, 3.727, 22.552], [6.434, 3.73, 22.547], [8.182, 2.434, 22.923], [2.976, 2.792, 18.897], [9.933, 3.728, 22.55], [9.936, 10.448, 21.155], [6.401, 4.187, 17.324], [2.246, 9.128, 15.001], [8.13, 5.325, 17.594], [4.686, 2.432, 22.927], [4.735, 3.927, 19.272], [6.487, 8.078, 18.82], [1.185, 1.063, 21.45], [9.913, 2.796, 18.829], [1.203, 6.655, 19.171], [1.184, 7.673, 22.91], [9.931, 8.036, 18.806], [1.185, 4.872, 22.967], [1.54, 5.419, 17.452], [3.172, 6.688, 17.345], [8.201, 9.125, 19.087], [6.435, 5.195, 21.146], [8.187, 7.68, 22.905], [6.43, 2.475, 20.967], [2.936, 5.192, 21.153], [2.923, 8.079, 18.811], [8.185, 6.313, 21.432], [3.171, 4.2, 17.363], [4.686, 4.876, 22.968], [8.196, 6.59, 19.257], [2.934, 8.97, 22.542], [1.197, 1.388, 19.341], [8.201, 0.193, 17.463], [1.18, 2.429, 22.924], [4.745, 6.676, 19.35], [10.273, 2.683, 14.144], [6.435, 1.394, 17.538], [6.436, 7.725, 20.953], [1.194, 9.197, 19.176], [1.906, 0.601, 15.241], [2.441, 9.166, 17.006], [9.324, 3.826, 16.84], [0.65, 8.124, 14.841], [4.688, 7.679, 22.905], [1.024, 5.462, 15.629], [6.452, 2.798, 18.894], [2.934, 10.447, 21.158], [4.438, 0.419, 16.02], [4.572, 1.34, 19.189], [4.685, 6.311, 21.433], [1.151, 0.138, 17.692], [8.305, 1.16, 15.675], [10.303, 6.673, 15.362], [6.456, 6.683, 17.301], [3.906, 8.139, 14.349], [2.86, 10.007, 12.797], [5.631, 8.041, 15.625], [6.35, 1.441, 14.618], [9.54, 2.416, 15.701], [5.134, 0.158, 17.689], [4.365, 3.325, 13.211], [2.646, 1.691, 17.244], [8.856, 6.201, 14.556], [8.384, 5.833, 12.966], [7.257, 6.972, 12.223], [8.221, 3.96, 19.135], [10.237, 1.575, 17.201], [4.12, 8.772, 12.785], [9.956, 9.527, 17.32]]}, "structure_after_r2SCAN": {"cell_angstrom": [10.5, 10.5, 28.0], "elements": "O O Si O Si O Si O O O O Si O Si O O Si O O O O O O Si O O O O Si O O O Si Si Si O O Si O O Si O Si O O Si Si O O Si O Si Si O Si Si O O O O O O O O O O O Si O O Si Si Hf O O Hf O Hf Hf O O O O O O Hf O Hf O O O O O Hf Hf O Hf Hf O O Hf Hf O O Hf Hf Hf O O Hf O Hf O O O O O O Hf Hf O O O Hf O Hf O O O O O O O O O O O O Hf O O O Hf Hf O Al O O O Ag Ag Al Al Al O O Al O O O Al O", "tags": "111000110001001010101111110011110111101001001100010100001011100110110101222222112212222211212222122111211211212111222212121211211121111121121121111111111111111111", "positions_angstrom": [[7.143, 3.392, 10.346], [3.114, 5.907, 9.728], [0.383, 6.423, 10.639], [10.055, 2.446, 8.819], [4.059, 4.326, 5.869], [10.076, 6.903, 7.661], [3.124, 6.173, 11.338], [7.905, 1.776, 12.173], [9.13, 8.247, 5.782], [6.52, 6.773, 7.624], [8.006, 0.011, 5.714], [4.666, 8.782, 10.306], [5.602, 4.932, 5.803], [1.937, 6.441, 5.561], [0.987, 7.558, 9.626], [5.473, 0.71, 6.452], [3.531, 2.045, 15.495], [7.048, 4.171, 7.856], [3.93, 3.29, 14.599], [9.766, 10.467, 7.567], [8.99, 0.507, 10.068], [5.49, 7.666, 9.575], [4.196, 9.832, 9.184], [3.99, 0.969, 9.119], [5.398, 1.815, 9.01], [9.643, 7.064, 11.529], [3.003, 5.303, 5.023], [2.064, 6.485, 7.187], [8.9, 0.572, 11.687], [6.317, 3.782, 12.993], [2.002, 3.59, 9.265], [3.941, 5.168, 12.241], [3.913, 1.186, 6.296], [8.259, 8.06, 11.362], [6.156, 3.334, 9.085], [5.416, 9.526, 11.517], [1.545, 6.178, 11.746], [9.46, 9.825, 6.077], [4.802, 4.136, 9.485], [7.665, 1.368, 7.909], [1.809, 9.397, 5.819], [8.009, 8.033, 9.751], [6.841, 5.403, 6.801], [6.835, 9.361, 7.828], [8.461, 9.53, 12.002], [0.421, 3.516, 9.731], [6.793, 7.977, 8.683], [0.389, 10.054, 5.294], [3.007, 0.001, 5.586], [3.218, 1.308, 11.993], [3.948, 2.685, 5.577], [3.324, 4.503, 8.939], [1.074, 7.456, 8.022], [0.328, 6.162, 5.256], [9.141, 1.09, 8.584], [9.542, 6.713, 6.134], [2.065, 2.207, 12.622], [3.537, 4.511, 7.35], [3.018, 1.189, 10.383], [4.569, 2.093, 12.234], [10.466, 5.107, 9.778], [3.166, 1.264, 7.741], [1.465, 8.93, 7.382], [8.604, 4.479, 12.273], [3.645, 7.828, 11.364], [2.218, 7.992, 5.057], [10.291, 0.86, 12.467], [7.479, 3.373, 11.952], [8.254, 5.712, 6.021], [0.172, 3.06, 11.234], [6.946, 0.243, 6.958], [0.47, 2.349, 12.656], [10.364, 9.771, 22.261], [3.36, 3.274, 20.692], [8.609, 5.678, 22.688], [8.613, 1.864, 21.173], [10.358, 3.276, 20.689], [5.111, 1.864, 21.176], [5.191, 6.086, 17.534], [8.735, 2.134, 18.966], [3.36, 8.522, 20.676], [1.612, 10.916, 22.693], [6.972, 10.171, 16.933], [8.615, 10.92, 22.694], [10.362, 5.995, 20.873], [6.863, 9.773, 22.265], [6.861, 11.249, 20.884], [1.614, 7.11, 21.156], [1.505, 4.648, 18.505], [10.25, 7.321, 16.921], [5.109, 10.92, 22.698], [5.048, 9.941, 18.472], [10.367, 8.522, 20.673], [3.362, 4.527, 22.274], [6.861, 4.531, 22.269], [8.61, 3.234, 22.645], [3.38, 3.532, 18.617], [10.36, 4.528, 22.271], [10.363, 11.249, 20.877], [6.803, 4.897, 17.021], [2.472, 9.637, 14.814], [8.524, 6.051, 17.277], [5.113, 3.232, 22.649], [5.152, 4.68, 18.996], [6.895, 8.79, 18.538], [1.612, 1.863, 21.171], [10.312, 3.55, 18.562], [1.625, 7.398, 18.888], [1.612, 8.474, 22.632], [10.347, 8.74, 18.537], [1.612, 5.672, 22.689], [1.97, 6.134, 17.16], [3.593, 7.39, 17.075], [8.61, 9.862, 18.823], [6.862, 5.996, 20.868], [8.615, 8.48, 22.627], [6.857, 3.275, 20.689], [3.364, 5.992, 20.875], [3.333, 8.794, 18.548], [8.613, 7.113, 21.154], [3.595, 4.895, 17.071], [5.113, 5.676, 22.69], [8.614, 7.349, 18.954], [3.362, 9.771, 22.264], [1.6, 2.153, 19.082], [8.616, 0.885, 17.262], [1.608, 3.229, 22.646], [5.17, 7.427, 19.067], [10.558, 3.164, 13.954], [6.845, 2.098, 17.305], [6.864, 8.525, 20.675], [1.594, 9.937, 18.965], [2.201, 1.133, 15.099], [2.765, 9.784, 16.789], [9.68, 4.469, 16.587], [0.87, 8.665, 14.541], [5.116, 8.479, 22.627], [1.439, 6.075, 15.332], [6.872, 3.556, 18.611], [3.362, 11.247, 20.88], [4.791, 1.042, 15.818], [4.981, 2.098, 18.918], [5.112, 7.111, 21.154], [1.53, 0.829, 17.476], [8.67, 1.758, 15.443], [10.626, 7.183, 15.101], [6.857, 7.404, 17.014], [4.1, 8.498, 14.3], [3.107, 10.334, 12.756], [5.996, 8.969, 15.316], [6.635, 1.791, 14.526], [9.859, 3.036, 15.514], [5.533, 0.891, 17.485], [4.572, 3.684, 13.008], [3.019, 2.343, 17.024], [9.125, 6.526, 14.501], [8.551, 6.049, 12.955], [7.331, 7.158, 12.303], [8.626, 4.736, 18.858], [10.597, 2.241, 16.986], [4.27, 9.002, 12.695], [10.367, 10.194, 17.057]]}, "run_times": ["melt and quench of 2 cells with the learned potential PET-MAD, 64 runs (162 atoms): 2,179 to 6,500 s each on 4 vCPUs (AMD EPYC, Intel Xeon).", "r²SCAN relaxation, 127 runs (162 atoms): 92 to 948 s each on 16 vCPUs (AMD EPYC, Intel Xeon).", "HSE06 single point, 4 runs (162 atoms): 328 to 1,134 s each on 16 vCPUs (AMD EPYC, Intel Xeon)."]}